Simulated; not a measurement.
{"film": "amorphous SiO₂ of low density", "guest": "Au", "method": "Plane-wave PAW DFT in our DFT code, at Γ, in fixed periodic cells with one added atom of the guest. Many starts were proposed by a learned potential, and r²SCAN found every structure here, with a cutoff of 330 eV, coarse grids and a held total spin. Energies are single points at those structures, with a free spin and the program's search for lower electronic states, in r²SCAN, r²SCAN+rVV10 and PBEsol at 570 eV, and in HSE06 and DD-PBE0 at 510 eV. (The cutoffs are smooth, and the program's warnings quote their upper ends, 10% higher.) Another method may prefer another site, spin or path than r²SCAN's. DD-PBE0 is PBE0 with 1/ε∞ of exact exchange, here 0.51. A full shell with a wide gap was tested for a magnetic state only in r²SCAN. There is no spin–orbit coupling, and no thermal or zero-point term. A cell's highest filled and lowest empty Kohn–Sham levels are given where they lie at the guest, shifted for its images, which can put them outside the gap.", "cells": "The film is modelled by 5 periodic cells, with no surface, which were chosen from 12 for a low energy and a wide gap. Each was built from chosen groups, with no dangling bond, by Wooten, Winer and Weaire's bond switching on our own rough springs, at a chosen 1.8 g/cm³, so its chemistry is assumed, and a deposited film has more defects. The learned potential PET-MAD-S 1.6 then relaxed each, with or without a brief anneal, and kept whichever of 60 or more local disturbances lowered it, and r²SCAN+rVV10 relaxed it to zero stress. This record uses 2 of them.", "check_against_measurements": "We found no measured energy of solution or charge level to check these against. Ten ions' bonds in silica, two silicate glasses and As₂Se₃ were a mean of 3.7% from those in X-ray absorption, and mostly too long, which missed our mark of 3%. The measured ions have compensating charges nearby, which these lack, and six are in a glass of another composition.", "known_errors": "Cells scatter by a median 0.14 eV, and in 10 trials another seed's first search moved the stablest energy by a mean of 0.15 eV (each about 6% of a typical one), and at worst by 0.65 eV. In cells four times as large, 9 energies at charge +1 moved by a mean of 0.02 eV (about 1%), 16 at +2 by 0.10 eV (2%), and 10 at higher charges by 0.25 eV (5%), and at worst by 0.53 eV. About a tenth of charged sites have a potential that is centred away from the guest, and can be further off. VASP's r²SCAN, at the same structures, differed from 21 energies of solution by a mean of 0.04 eV (1.5%). A search twice as hard found a site over 0.1 eV lower for 16 of 81 charges, and ended that much higher for 3. Real films have rarer and deeper sites, and other defects, than a few small cells do, and their density may differ.", "film_alone": {"atoms_in_a_cell": {"Si": 36, "O": 72}, "density_g_per_cm3": 1.97, "r²SCAN_permittivity_at_Γ_as_a_median_of_three_cells": {"static": 3.31, "optical": 1.98}, "gap_at_Γ_eV": {"r²SCAN": 6.48, "r²SCAN+rVV10": 6.36, "PBEsol": 5.73, "HSE06": 7.53, "DD-PBE0": 10.99}}, "definitions": "An energy of solution is that of moving one atom from its own crystal (fcc Au, relaxed in each semilocal method on a dense mesh), or from the vacuum, to the lowest site found in a cell. Any electrons go to or from the middle of that method's gap. A real contact sets another Fermi level, and each eV higher adds the charge × 1 eV, so a negative energy needn't mean that the metal dissolves. A charge is the whole cell's, and needn't be the guest's oxidation state. Its images are corrected by Kumagai and Oba's scheme. Charges from −1 to +2 were tried. A learned potential relaxed over 100 starts in a cell, in its voids and its bonds, and at each charge r²SCAN relaxed the lowest few and some others. The guest replaces no atom, so a slow reaction with the film could end lower. A charge has values only if r²SCAN leaves no loose electron, hole or spin in the film in at least half of the cells, though the film's own bonds may take up or give a pair of electrons. A level under 0 or over the gap lies in a band. Two of the film's atoms count as bonded up to 0.33 Å over their covalent radii's sum, unless both are Si, Ge, B or P and they share two or more N, O or C neighbours. A bond is listed as broken or made only if their distance also changes by over 0.5 Å, and a metal's contacts with metals, Si or Ge aren't listed.", "stablest_charge_at_mid-gap": {"r²SCAN": "+1", "r²SCAN+rVV10": "+1", "PBEsol": "+1", "HSE06": "+1", "DD-PBE0": "+1"}, "its_mean_energy_of_solution_eV": {"from_its_crystal": {"r²SCAN": 3.09, "r²SCAN+rVV10": 3.07, "PBEsol": 3.24}, "from_the_free_atom": {"r²SCAN": -0.34, "r²SCAN+rVV10": -0.75, "PBEsol": -0.5, "HSE06": -0.15, "DD-PBE0": -0.62}}, "references'_moments_μB": {"the_free_atom": 1.0}, "mean_charge_levels_over_the_valence_edge_eV": {"r²SCAN": {"+2/+1": -0.82, "+1/0": 3.25, "0/−1": 4.03}, "r²SCAN+rVV10": {"+2/+1": -0.8, "+1/0": 3.32, "0/−1": 3.99}, "PBEsol": {"+2/+1": -0.95, "+1/0": 3.17, "0/−1": 3.33}, "HSE06": {"+2/+1": -0.15, "+1/0": 3.95, "0/−1": 5.21}, "DD-PBE0": {"+2/+1": 1.83, "+1/0": 6.2, "0/−1": 7.84}}, "methods_agree_on": {"the_stablest_charge": true, "the_sign_from_its_crystal": true, "the_sign_from_the_free_atom": true}, "by_charge": {"−1": {"mean_from_its_crystal_eV": {"r²SCAN": 3.9, "r²SCAN+rVV10": 4.01, "PBEsol": 4.0}, "mean_from_the_free_atom_eV": {"r²SCAN": 0.47, "r²SCAN+rVV10": 0.2, "PBEsol": 0.27, "HSE06": 1.49, "DD-PBE0": 2.42}, "r²SCAN_lowest_sites": {"cell 1": {"from_its_crystal_eV": 3.97, "charge_correction_in_that_eV": 0.47, "film's_bonds_changed": "none", "neighbours_Å": "Si 2.44", "guest's_Bader_charge_e": -0.68, "cell's_moment_μB": 0, "highest_filled_level": {"over_the_film's_valence_edge_eV": 4.27, "share_on_the_guest": 0.7}, "atoms_within_3.6_Å_of_the_guest_xyz": "Si -1.49 1.52 -1.18; O -2.48 0.14 -1.42; O -0.85 2.75 -0.19; O -0.62 1.77 -2.55; O -2.34 1.83 1.67; O 3.26 0.05 -1.22; Si -2.77 -1.40 -1.77"}, "cell 2": {"from_its_crystal_eV": 3.82, "charge_correction_in_that_eV": 0.46, "film's_bonds_changed": "none", "neighbours_Å": "Si 2.42", "guest's_Bader_charge_e": -0.65, "cell's_moment_μB": 0, "highest_filled_level": {"over_the_film's_valence_edge_eV": 4.23, "share_on_the_guest": 0.69}, "atoms_within_3.6_Å_of_the_guest_xyz": "Si 1.01 -2.02 0.89; O 1.18 -2.54 -0.75; O -0.32 -2.13 1.94; O 2.18 -1.20 1.80; O 2.31 2.09 -0.94; O 0.60 -1.16 -3.01; O 0.63 2.12 2.62; Si 0.62 -2.60 -2.25; Si -1.72 -2.75 1.53"}}}, "0": {"mean_from_its_crystal_eV": {"r²SCAN": 3.1, "r²SCAN+rVV10": 3.2, "PBEsol": 3.54}, "mean_from_the_free_atom_eV": {"r²SCAN": -0.33, "r²SCAN+rVV10": -0.61, "PBEsol": -0.19, "HSE06": 0.04, "DD-PBE0": 0.08}, "r²SCAN_lowest_sites": {"cell 1": {"from_its_crystal_eV": 3.08, "film's_bonds_changed": "none", "neighbours_Å": "none (the nearest is O at 3.22)", "guest's_Bader_charge_e": 0.03, "cell's_moment_μB": 1.0, "guest's_Hirshfeld_moment_μB": 0.79, "highest_filled_level": {"over_the_film's_valence_edge_eV": 2.51, "share_on_the_guest": 0.78}, "lowest_empty_level": {"over_the_film's_valence_edge_eV": 3.63, "share_on_the_guest": 0.76}, "atoms_within_3.6_Å_of_the_guest_xyz": "O 2.74 1.27 1.12; O -1.93 -1.65 2.00; O 3.14 -0.64 -0.62; O -2.77 1.78 -0.13; O -1.36 2.46 -2.06; O -0.63 0.18 3.44; O -0.75 3.50 0.22"}, "cell 2": {"from_its_crystal_eV": 3.12, "film's_bonds_changed": "none", "neighbours_Å": "none (the nearest is O at 3.14)", "guest's_Bader_charge_e": 0.03, "cell's_moment_μB": 1.0, "guest's_Hirshfeld_moment_μB": 0.8, "highest_filled_level": {"over_the_film's_valence_edge_eV": 2.44, "share_on_the_guest": 0.79}, "lowest_empty_level": {"over_the_film's_valence_edge_eV": 3.58, "share_on_the_guest": 0.77}, "atoms_within_3.6_Å_of_the_guest_xyz": "O 2.68 1.44 -0.78; O -0.01 -2.64 1.86; O 1.40 -2.91 -0.50; O 0.98 1.46 2.77; O 0.89 -1.79 -2.81; Si 1.42 -2.96 1.14; O -0.46 3.24 1.44"}}}, "+1": {"mean_from_its_crystal_eV": {"r²SCAN": 3.09, "r²SCAN+rVV10": 3.07, "PBEsol": 3.24}, "mean_from_the_free_atom_eV": {"r²SCAN": -0.34, "r²SCAN+rVV10": -0.75, "PBEsol": -0.5, "HSE06": -0.15, "DD-PBE0": -0.62}, "r²SCAN_lowest_sites": {"cell 1": {"from_its_crystal_eV": 3.2, "charge_correction_in_that_eV": 0.4, "film's_bonds_changed": "none", "neighbours_Å": "O 2.07, O 2.08", "guest's_Bader_charge_e": 0.55, "cell's_moment_μB": 0, "highest_filled_level": {"over_the_film's_valence_edge_eV": -0.19, "share_on_the_guest": 0.69}, "lowest_empty_level": {"over_the_film's_valence_edge_eV": 4.23, "share_on_the_guest": 0.43}, "atoms_within_3.6_Å_of_the_guest_xyz": "O 0.86 -1.87 0.19; O -1.20 1.69 -0.15; O -2.92 -0.31 -0.50; O 1.63 0.51 -2.44; O -1.97 -1.37 1.79; O -1.62 -2.55 -0.56; O 0.98 2.78 0.88; Si 2.51 -1.72 0.52; Si -2.84 1.23 -0.07; Si -2.65 -1.67 0.33; Si -0.13 -3.13 -0.38; Si -0.59 3.06 0.65; O 3.10 -0.74 -0.62; O 2.70 -1.06 1.98"}, "cell 2": {"from_its_crystal_eV": 2.98, "charge_correction_in_that_eV": 0.38, "film's_bonds_changed": "none", "neighbours_Å": "O 2.08, O 2.09", "guest's_Bader_charge_e": 0.57, "cell's_moment_μB": 0, "highest_filled_level": {"over_the_film's_valence_edge_eV": -0.38, "share_on_the_guest": 0.72}, "lowest_empty_level": {"over_the_film's_valence_edge_eV": 4.09, "share_on_the_guest": 0.46}, "atoms_within_3.6_Å_of_the_guest_xyz": "O -0.21 -1.67 1.23; O 0.20 1.71 -1.19; Si 0.80 2.93 -0.20; O 2.00 2.25 0.56; Si -1.26 -2.78 0.50; O 2.70 -1.35 -0.98; O -1.24 -2.77 -1.11; O -1.59 1.82 2.24; O -0.04 0.31 -3.31; Si 0.11 -1.68 2.92; Si 0.25 1.82 -2.88; O -0.58 -0.34 3.42"}}}, "+2": {"mean_from_its_crystal_eV": {"r²SCAN": 7.15, "r²SCAN+rVV10": 7.05, "PBEsol": 7.05}, "mean_from_the_free_atom_eV": {"r²SCAN": 3.73, "r²SCAN+rVV10": 3.23, "PBEsol": 3.32, "HSE06": 3.76, "DD-PBE0": 3.04}, "r²SCAN_lowest_sites": {"cell 1": {"from_its_crystal_eV": 7.17, "charge_correction_in_that_eV": 1.58, "film's_bonds_changed": "none", "neighbours_Å": "O 2.22, O 2.23, O 2.23, O 2.24", "guest's_Bader_charge_e": 1.05, "cell's_moment_μB": 1.0, "guest's_Hirshfeld_moment_μB": 0.56, "lowest_empty_level": {"over_the_film's_valence_edge_eV": -0.93, "share_on_the_guest": 0.56}, "atoms_within_3.6_Å_of_the_guest_xyz": "O -1.69 0.99 1.05; O 1.61 0.86 1.29; O -0.99 -0.72 -1.86; O 1.97 -0.99 -0.37; Si 2.83 0.26 0.34; O -2.07 1.52 -1.75; Si -2.51 0.00 -1.90; O 0.55 -2.77 -1.48; O -3.18 -0.50 -0.50; Si -1.52 2.66 1.40; Si -0.50 -2.16 -2.55; O 0.00 2.84 1.86; Si -3.27 0.42 0.82; O 3.09 1.31 -0.85; O 0.17 3.02 -1.69; Si 2.12 -2.43 -1.28; Si 1.35 2.15 2.36"}, "cell 2": {"from_its_crystal_eV": 7.14, "charge_correction_in_that_eV": 1.64, "film's_bonds_changed": "none", "neighbours_Å": "O 2.10, O 2.11, O 2.43, O 2.44", "guest's_Bader_charge_e": 1.04, "cell's_moment_μB": 1.0, "guest's_Hirshfeld_moment_μB": 0.56, "lowest_empty_level": {"over_the_film's_valence_edge_eV": -1.22, "share_on_the_guest": 0.56}, "atoms_within_3.6_Å_of_the_guest_xyz": "O 1.56 1.37 -0.32; O -1.83 -0.95 0.43; O -1.29 1.45 -1.47; O 0.76 -1.92 1.29; O -2.30 1.59 0.87; O 1.08 0.13 2.85; O -0.55 -2.94 -0.68; Si -1.75 2.56 -0.31; Si -3.09 0.19 0.58; O 2.78 -0.44 -1.44; Si 1.10 2.94 -0.77; Si -2.04 -2.49 -0.30; O -0.33 3.28 -0.05; Si 0.78 -3.21 0.20; Si 3.16 0.84 -0.59; Si 0.99 -1.48 2.91"}}}}, "run_times": ["the guest's starting places, by geometry alone, 2 runs: 8 to 13 s each on 4 vCPUs (AMD EPYC 9755).", "relaxations with a learned potential, and not DFT, 16 runs (109 atoms): 3 to 22 s each on one shared H100.", "relaxations at each charge, in r²SCAN at the searches' cutoff, in our DFT code, 2 runs (109 atoms): 79 to 84 s each on one H100.", "single points in r²SCAN, then r²SCAN+rVV10, then PBEsol, with the search for lower states, in our DFT code, 10 runs (108 to 109 atoms): 68 to 239 s each on 8 vCPUs (AMD EPYC, AMD EPYC 9755, Intel Xeon).", "single points in HSE06, then DD-PBE0, with the search for lower states, in our DFT code, 2 runs (108 atoms): 13 to 14 s each on one H200.", "single points in HSE06, then DD-PBE0, with the search for lower states, in our DFT code, 8 runs (109 atoms): 16 to 33 s each on one H100.", "relaxations of the film with the guest taken out, in r²SCAN at the searches' cutoff, in our DFT code, 2 runs (108 atoms): 124 to 266 s each on 4 vCPUs (AMD EPYC 9755).", "the free atom in r²SCAN, in our DFT code (1 atoms): 26 s on 8 vCPUs (AMD EPYC).", "the free atom in r²SCAN+rVV10, in our DFT code (1 atoms): 33 s on 8 vCPUs (AMD EPYC).", "the free atom in PBEsol, in our DFT code (1 atoms): 16 s on 8 vCPUs (AMD EPYC).", "the free atom in HSE06, in our DFT code (1 atoms): 22 s on 8 vCPUs (AMD EPYC).", "the free atom in DD-PBE0, in our DFT code (1 atoms): 58 s on 8 vCPUs (AMD EPYC 9755).", "the guest's own crystal, relaxed in r²SCAN, in our DFT code (1 atoms): 10 s on 8 vCPUs (AMD EPYC).", "the guest's own crystal, relaxed in r²SCAN+rVV10, in our DFT code (1 atoms): 11 s on 8 vCPUs (AMD EPYC).", "the guest's own crystal, relaxed in PBEsol, in our DFT code (1 atoms): 8 s on 8 vCPUs (AMD EPYC)."]}